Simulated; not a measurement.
{"formula": "Sr5CaAl2O8F2", "space_group": "Fmm2", "property": "point defect", "of": {"defect": "Sr vacancy", "site": ["Sr", "8d", 0.1678, 0, 0.3359]}, "method": {"name": "DD-RSH-CAM supercell at one k-point, with the atoms held where r²SCAN left them after a search in PBEsol, and corrected for its size", "program": "VASP 6.6.1, with our DFT code for the band gap and the permittivities, and pydefect 0.10.1 for the correction"}, "notes": ["At a charge of 0 or above, the vacancy's holes can bond the anions around it in many ways. So further starting structures brought those anions together, or moved one towards the empty site. The most promising new structures, if any, were also relaxed in r²SCAN, and count where it finds them clearly lower. A still lower one isn't ruled out.", "Only the nearest neighbours are listed, so longer bonds may be left out.", "In our tests on nine oxides of Zn, Cd or main-group metals, DD-RSH-CAM's gap was always wider than the measured one, by 0.7 eV on average. So this gap may be too wide, and levels may lie nearer one edge or both than is given.", "The remaining notes are on the crystal's structure and ground state.", "The gap in r²SCAN is typically 20 to 30% too narrow, by our tests."], "caution": "Some of these results are doubtful; see the notes after them.", "structure": {"cell": {"a": 9.514, "b": 11.077, "c": 9.41}, "sites": [["Sr", "4a", 0, 0, 0], ["Sr", "8b", 0.25, 0.25, 0.0903], ["Sr", "8d", 0.1678, 0, 0.3359], ["Ca", "4a", 0, 0, 0.6623], ["Al", "8c", 0, 0.2497, 0.3366], ["O", "8c", 0, 0.1471, 0.4831], ["O", "8c", 0, 0.1466, 0.1934], ["O", "16e", 0.1418, 0.1473, 0.8327], ["F", "8d", 0.2441, 0, 0.5872]], "relaxed_in": "r²SCAN", "starting_structure": "a calculated one from the Materials Project"}, "values": {"host_band_gap_eV": 7.8, "stable_charges": null, "transition_levels": [{"charges": "+4/+2", "above_valence_band_eV": null, "below_conduction_band_eV": null}, {"charges": "+2/0", "above_valence_band_eV": null, "below_conduction_band_eV": null}, {"charges": "0/-1", "above_valence_band_eV": null, "below_conduction_band_eV": null}, {"charges": "-1/-2", "above_valence_band_eV": 2.25, "below_conduction_band_eV": 5.55}]}, "ground_state": {"method": "r²SCAN", "program": "our DFT code", "energy_above_hull_meV_per_atom": 9, "magnetic_order": "none"}, "notes_on_the_results": {"notes": ["Charges from +4 to −2 were calculated, in a supercell of 72 atoms whose images lie 9.5 Å apart. There, at one mean-value k-point, away from Γ, VASP relaxed 48 defect structures with PBEsol, and then, with r²SCAN, the best at each charge that the defect held. A relaxation stops, often at its first step in the second functional, once it is predicted to gain under 4 meV more in the first or 8 meV in the second, and that gain is counted. One that runs out of steps may have up to 50 meV left. The size correction (after Kumagai and Oba) uses a static permittivity of 16.1 to 17.1 by axis. Of three sites it is on the one that is lowest at a charge of −2, by 0.00 and 0.13 eV in PBEsol. Its other charges were started only there, and on another site its levels may differ.", "VASP then ran DD-RSH-CAM on five of the defect's structures and on the perfect cell, with the atoms held. Those are the states that were stable in r²SCAN or might become so, and the hybrid hasn't tested any other charge. The valence-band top is the perfect cell's highest level, moved by r²SCAN's step from its k-point to the true top, and the gap of 7.8 eV is DD-RSH-CAM's by our DFT code. DD-RSH-CAM's share of exact exchange falls from 100% at short range to 31% at long range, which is the inverse of the crystal's electronic permittivity, and is half way between at 0.3 Å.", "A hybrid can put a charge's structures and spins in another order than r²SCAN does, and tends to favour bonds between anions. So any other one that r²SCAN had relaxed was to be repeated too, if by r²SCAN's differences of energy it would come within 0.2 eV of being stable in DD-RSH-CAM, within 0.5 eV at a charge that DD-RSH-CAM hadn't yet run, or within 0.8 eV where it has more such bonds than r²SCAN's choice. One such state at a charge of +3 was left out, since r²SCAN holds its carriers only loosely. It is probably stable all the same. No other came so near.", "As the Fermi level rises through the gap, the defect's charge seems to go from +4 to +2, then 0, then −1, then −2. (+4/+2) isn't settled: at a charge of +3, no state was found that holds its electron, but with a calculated band mass of 0.43 free-electron masses that would be bound too tightly for a hydrogen-like model. Whatever that state's energy, the charges +4 and +2 cross 1.08 eV above the valence-band top and 6.72 eV below the conduction-band bottom. The charge of +2 may not be stable at all, since the state at a charge of +3 may lie lower. (+2/0) isn't settled, and came out 1.30 eV above the valence-band top and 6.50 eV below the conduction-band bottom. It takes more than one electron at once, but a charge between may be stable, so a negative U isn't shown. (−1/−2) lies 2.25 eV above the valence-band top and 5.55 eV below the conduction-band bottom.", "At a charge of −2, its 6 nearest O (at first 2.44 to 2.67 Å away) move about 0.15 Å outwards, and its 2 nearest F (at first 2.48 Å away) move by under 0.05 Å on average. At a charge of −1, with one unpaired electron and 92% of the atoms' spin on two O, its 6 nearest O (at first 2.44 to 2.67 Å away) move about 0.15 Å outwards, and its 2 nearest F (at first 2.48 Å away) move by under 0.05 Å on average. At a charge of 0, its 6 nearest O (at first 2.44 to 2.67 Å away) move by up to 0.6 Å outwards and 0.1 Å inwards, and its 2 nearest F (at first 2.48 Å away) move by under 0.05 Å on average, and two O have formed a bond of 1.52 Å. At a charge of +2, one O atom nearby moves 2.7 Å, into the empty site, and then has 2 O at 1.49 Å. At a charge of +4, one O atom nearby moves 2.6 Å, into the empty site, and then has 2 O at 1.49 Å, and 5 atoms have between them formed 3 O–O bonds of 1.49 to 1.58 Å.", "At a charge of +2, DD-RSH-CAM leaves a force of 2.1 eV/Å, net of any in the perfect cell, on an atom, so that state might gain up to some tenths of an eV by relaxing. With self-interaction taken out, the study in r²SCAN traps a hole 1.53 eV from the valence-band top, at a charge of −1. Methods can differ by half an eV or more on such a carrier, even on one structure.", "These further numbers aren't settled. In r²SCAN, a state at a charge of +3 lies 0.29 eV below the two that cross at (0/−1). That study leaves it out, since it can't put a further, loosely held hole on the same footing as the trapped first one, and the hybrid hasn't tested that charge. That leaves the list of stable charges and the levels (+4/+2), (+2/0) and (0/−1) unsettled.", "The study in r²SCAN has these doubts, which the hybrid hasn't tested. With the Fermi level at the valence-band top, Ca on Sr's site and a distant vacancy of Ca together seem to cost less, so there this vacancy may turn into such a pair.", "Separate calculations, on this crystal or similar ones, suggest that, at a charge of +4, +2, 0, −1 or −2, the vacancy may have a lower structure than this search found. So the values that this is estimated to change most aren't given, and others may be off by some tenths of an eV. The other values and notes are for the structures that were found, which may persist behind a barrier that wasn't calculated."], "on_the_method": {"known_error": "This sort of defect wasn't checked systematically, but donors' levels deeper than 0.1 eV were 0.4 eV from measured ones on average, and anion vacancies' 0.2 eV."}}, "run_times": {"this_property": ["Our DFT code, r²SCAN DFPT permittivity and Born charges with their ground state (18 atoms, 36 k-points, further k-points of its own for the field's response): 16 s on 16 vCPUs (AMD EPYC).", "Our DFT code, RPA@r²SCAN dielectric matrix at one q-point with its ground state (18 atoms, 4 k-points, 1,034 empty bands, 150 eV screening cutoff): 51 s on 16 vCPUs (Intel Xeon).", "Our DFT code, DD-RSH-CAM single point (18 atoms, 3×3×3 k-mesh): 36 s on 16 vCPUs (Intel Xeon).", "Our DFT code, DD-RSH-CAM's screened stand-in single point with band energies (18 atoms, 3×3×3 k-mesh, bands at 2 k-points): 70 s on 16 vCPUs (Intel Xeon).", "Our DFT code, r²SCAN single point (18 atoms, 36 k-points): 14 s on 4 vCPUs (Intel Xeon).", "Our DFT code, HSE06 single point with band energies (18 atoms, 3×3×3 k-mesh, bands at 2 k-points): 69 s on 16 vCPUs (Intel Xeon).", "Our DFT code, r²SCAN single point with band energies (18 atoms, 75 k-points, bands at 4 k-points): 16 s on 4 vCPUs (Intel Xeon).", "Our DFT code, r²SCAN DFPT Γ-point phonons, permittivity and Born charges with their ground state (18 atoms, 36 k-points, further k-points of its own for the field's response): 35 s on 16 vCPUs (AMD EPYC).", "pydefect, finite-size charge corrections, 51 runs: 2 to 3 s each on 4 vCPUs, summing to 2.1 min.", "Its runs, timed or not, include those on the perfect crystal, and the semilocal search for the defect's structures."]}}